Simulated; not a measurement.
{"formula": "Np(PO4)F", "space_group": "C2/m", "property": "relaxed structure and formation energy", "method": {"name": "r²SCAN", "program": "dft", "known_error": "On compounds of Pa to Cm in our tests, with or without rVV10, it missed over 50 measured formation enthalpies by 0.07 to 0.08 eV per atom and 147 volumes by 2.2% on average."}, "notes": ["A learned potential took the relaxation's first steps, and DFT finished it. No distortion of lower symmetry was looked for, except any that an order of spins or orbitals brings, so the crystal may be unstable against one.", "The values with spin–orbit coupling rest on a further run, with no atom moved and the spins started along c. All the others leave it out. With Pa to Cm we haven't tested the coupling's effect on the formation energy against measurement, and it can differ much between functionals and between programs.", "The hull is built from a list of measured and predicted phases of these elements, in the same method. Most of those were relaxed by a learned potential and then loosely by DFT, which in a few left the potential's cell as it was.", "In our tests the cohesive energies of Th to Cm missed by up to 1 eV per atom.", "A label such as O1 counts that element's sites, in the structure's order.", "A partly filled 5f shell has several states in r²SCAN, and a calculation can end in one that is up to 0.1 eV per atom above the lowest, with another gap and another ranking of the magnetic orders.", "The moments on neptunium are the spins alone, without the orbital moment, which opposes the spin and is usually as large or larger. The real moments on neptunium, and their order, may be quite different, or they may vanish.", "Neptunium has no stable isotope, so this crystal is radioactive.", "Its gap is called direct or indirect in the zone of the magnetic cell, which is twice as large as the crystal's primitive cell and folds its bands. r²SCAN puts the filled 5f levels of neptunium too high and the empty ones too low, so the real gap may be much wider than r²SCAN's, as it was by 1.5 to 2 eV in our tests of three dioxides.", "r²SCAN can choose the wrong magnetic order, or give one to a crystal that really has none."], "structure": {"cell": {"a": 9.017, "b": 6.961, "c": 6.504, "beta": 105.64}, "sites": [["Np", "4i", 0.2182, 0, 0.1445], ["P", "4i", 0.3523, 0, 0.7278], ["O", "4i", 0.2584, 0, 0.4956], ["O", "4i", 0.4761, 0, 0.2513], ["O", "8j", 0.193, 0.3266, 0.1509], ["F", "4i", 0.0216, 0, 0.82]], "relaxed_in": "r²SCAN", "before_relaxation": {"source": "a calculated one from the Alexandria database", "space_group": "C2/m", "cell": {"a": 9.059, "b": 7.008, "c": 6.565, "beta": 105.68}, "sites": [["Np", "4i", 0.2196, 0, 0.1444], ["P", "4i", 0.3508, 0, 0.7271], ["O", "4i", 0.2606, 0, 0.4935], ["O", "4i", 0.476, 0, 0.2471], ["O", "8j", 0.1964, 0.3263, 0.1537], ["F", "4i", 0.0192, 0, 0.8208]]}}, "values": {"formation_energy_eV_per_atom": -3.16, "energy_above_hull_meV_per_atom": 0, "cohesive_energy_eV_per_atom": 6.02, "band_gap_eV": 1.5, "gap_is_direct": false, "least_direct_gap_eV": 1.54, "density_g_per_cm3": 5.93, "volume_Å3_per_atom": 14.04, "magnetic_order": "antiferromagnetic", "kind_of_order_is_decided_in_this_method": true, "net_moment_μB_per_formula_unit": 0.0, "formation_energy_with_spin_orbit_eV_per_atom": -3.16, "band_gap_with_spin_orbit_eV": 1.41, "dimensions_of_bonding": 3, "is_polar": false, "nearest_neighbours_Å": {"P–O": 1.52, "Np–O": 2.21, "Np–F": 2.24}, "neighbours": {"Np": "6 O (4 at 2.21 to 2.29 and 2 at 2.57 Å) and 2 F at 2.24 and 2.36 Å", "P": "4 O (2 at 1.52 and 2 at 1.56 Å)", "O1": "1 P at 1.52 Å and 1 Np at 2.21 Å", "O2": "1 P at 1.52 Å and 1 Np at 2.24 Å", "O3": "1 P at 1.56 Å and 2 Np at 2.29 and 2.57 Å", "F": "2 Np at 2.24 and 2.36 Å (115° apart)"}, "shortest_distances_of_other_pairs_Å": {"Np–Np": 3.88}, "lowest_mixture_of_other_formulas": [{"formula": "Np2O(PO4)2", "space_group": "Cmce", "share_of_atoms": 0.464, "formation_energy_eV_per_atom": -3.029, "structure_is_by_analogy": true}, {"formula": "NpP2O7", "space_group": "P2_1/c", "share_of_atoms": 0.357, "formation_energy_eV_per_atom": -2.81, "structure_is_by_analogy": true}, {"formula": "NpF4", "space_group": "C2/c", "share_of_atoms": 0.179, "formation_energy_eV_per_atom": -4.0, "structure_is_from": "OQMD"}], "energy_above_that_mixture_meV_per_atom": -36}, "notes_on_the_results": {"notes": ["Through its 6 O and 2 F, Np shares edges with 3 Np and 1 P, and corners with 4 P. Through its 4 O, P shares an edge with 1 Np, and corners with 4 Np.", "The formation energy is relative to α-Np, black P (measured enthalpies usually start from red P or else from white P, which lies higher), O₂ molecules and F₂ molecules.", "Another structure of this formula, one from the Materials Project in space group Pnma, is level with the crystal, and its volume is about 3% smaller."]}, "run_times": {"relaxation_and_ground_state": ["The learned potential PET-OMat, first guess at the structure, which DFT may not use (14 atoms): 10 s on 4 vCPUs (AMD EPYC).", "r²SCAN single point, 12 runs: from 23 s (14 atoms, 30 k-points, light settings) to 69 s (28 atoms, 18 k-points, spin-polarised, light settings) on 4 vCPUs (Intel Xeon), summing to 10 min.", "r²SCAN single point, 9 runs (spin-polarised): from 37 s (28 atoms, 18 k-points, light settings) to 5.7 min (28 atoms, 120 k-points) on 16 vCPUs (Intel Xeon), summing to 14 min.", "r²SCAN relaxation (14 atoms, 48 k-points, spin-polarised, 8 steps): 91 s on 16 vCPUs (Intel Xeon).", "r²SCAN single point with band energies, 3 runs (28 atoms, spin-polarised): from 2.4 min (16 k-points, bands at 13 k-points) to 6.7 min (120 k-points, bands at 108 k-points) on 16 vCPUs (Intel Xeon), summing to 15 min.", "r²SCAN+SOC single point with band energies (28 atoms, 16 k-points, bands at 13 k-points): 6.9 min on 16 vCPUs (Intel Xeon).", "Together these used 11 vCPU-hours."]}}